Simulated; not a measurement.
{"formula": "CaLaMgNbO6", "space_group": "Cm", "property": "effective masses", "method": {"name": "r²SCAN without spin–orbit coupling or phonons, as the bare bands' conductivity masses, averaged over each edge's carriers at 300 K", "program": "The DFT code and BoltzTraP2 26.3.1", "known_error": "We have no test on bands as narrow as its holes', whose masses depend strongly on the functional, and whose real carriers often hop as small polarons, while in our tests the electrons' masses of 12 semiconductors were 8% off HSE06's."}, "notes": ["A carrier's mass is the harmonic mean over directions.", "The distance to the next band is the least at one k-point, among the states within 0.1 eV of the edge.", "Values are capped at 50 mₑ. A heavier mass is only rough, and the interpolation's noise can make it far too light.", "Coordinates of k are in the reciprocal axes of the conventional cell.", "The remaining notes are on the crystal's structure and ground state.", "In a wide-gap oxide of Ti, V, Nb, Ta, Mo or W, the gap in r²SCAN is typically 0 to 15% below the measured edge of absorption, by our tests."], "caution": "Some of these results are doubtful; see the notes after them.", "values": {"electron_mass_mₑ": 2.1, "electron_masses_by_direction_mₑ": {"along b": 1.0, "along c": 2.4, "normal to the bc plane": "over 50"}, "electron_density_of_states_mass_mₑ": 5.3, "effective_density_of_conduction_states_at_300_K_per_cm3": 3.1e+20, "conduction_bottom_at": "Γ", "distance_to_the_next_conduction_band_eV": 0.13, "hole_mass_mₑ": 3.3, "hole_masses_by_direction_mₑ": {"at 13° from the normal to the bc plane": 5.1, "across that direction": 2.8}, "hole_density_of_states_mass_mₑ": 9.5, "effective_density_of_valence_states_at_300_K_per_cm3": 7.3e+20, "valence_top_at": "zone-boundary point k = (0, 0, 0.5)", "distance_to_the_next_valence_band_eV": 0.03}, "structure": {"cell": {"a": 9.667, "b": 5.579, "c": 5.591, "beta": 125.25}, "sites": [["Ca", "2a", 0, 0, 0], ["La", "2a", 0.4983, 0, 0.4675], ["Mg", "2a", 0.7498, 0, 0.2305], ["Nb", "2a", 0.248, 0, 0.7293], ["O", "2a", 0.0082, 0, 0.5885], ["O", "2a", 0.4931, 0, 0.8812], ["O", "4b", 0.1979, 0.2443, 0.4315], ["O", "4b", 0.3032, 0.2488, 0.0255]], "relaxed_in": "r²SCAN", "starting_structure": "a calculated one from the Alexandria database"}, "ground_state": {"method": "r²SCAN", "program": "dft", "energy_above_hull_meV_per_atom": 6, "magnetic_order": "none"}, "notes_on_the_results": {"notes": ["The conduction band comes within 0.02 eV of its bottom at the zone-boundary point k = (1, 0, 0) too.", "Electrons, whose edge lies at Γ: 1.01 mₑ along b, 2.42 along c and 50 normal to the bc plane, with a harmonic mean of 2.11. Their band comes within 0.02 eV of that edge at the zone-boundary point k = (1, 0, 0), where the gap counts as direct. Their density-of-states mass, with all bands and valleys, is 5.31 mₑ. At the edge's own wavevector, the next band lies 0.24 eV higher. Among the states within 0.1 eV of the edge, that vertical distance falls to about 0.13 eV.", "The valence band comes within 0.02 eV of its top at the zone-boundary point k = (1, 0, 0) too.", "HSE06 puts the valence top at zone-boundary point k = (1, 0, 0), so the holes' masses may differ from these."]}, "run_times": {"this_property": ["r²SCAN single point with band energies, 2 runs (10 atoms, 4×4×4 k-mesh): 9 s (bands at 1 k-point) and 20 s (bands at 121 k-points) on 4 vCPUs (AMD EPYC).", "r²SCAN single point with band energies, 4 runs (10 atoms, 4×4×4 k-mesh): from 12 s (bands at 259 k-points) to 16 s (bands at 320 k-points) on 16 vCPUs (AMD EPYC), summing to 59 s.", "BoltzTraP2, band interpolation and Boltzmann transport (10 atoms, 9 bands, 629 irreducible k-points): 10 s on 4 vCPUs (AMD EPYC).", "Together these used 18 vCPU-minutes."]}}